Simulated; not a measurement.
{"material": "amorphous SiO₂/largely crystalline HfO₂ with an oxide layer of 50% Ca and 50% V", "family": "dipole layers between amorphous silica and largely crystalline hafnia", "design": {"dopant": "V", "codopant": "Ca", "share": 50}, "added_cations_1e14_per_cm2": {"Ca": 3.63, "V": 3.63}, "method": "Learned potentials made this structure. NEP89 quenched the two films, and PET-MAD relaxed them, and then, with every mass set to 25 u, melted the middle of the stack at 5000 K, held it at 3200 K for 4.5 ps, cooled it to 1400 K in 9 ps and then to 100 K, and relaxed it. r²SCAN at 500 eV (PAW, Γ point, dipole correction) then relaxed it for up to 12 steps, towards 0.12 eV/Å. Atoms tagged 0 stayed where the potentials put them, and those tagged 2 moved as one body. The undoped stacks' and crystalline oxides' values were calculated beforehand in the DFT code, with the same PAW files. A threshold shift is the vacuum step of a blank, which is the same stack with a layer of HfO₂, less this stack's.", "check_against_measurements": "This method missed its check: for six elements, differences between mean shifts were 0.32 V off, where 0.25 was allowed and predicting no change gives 0.44. That supports a large change's direction, and not its size. The other quantities are unchecked. No measured shift was compared for Ca. No measured shift was compared for V.", "limits": "There is no silicon channel, gate metal or fixed charge, and the layer was put at the interface by hand. The potentials have no explicit long-range electrostatics. PET-MAD's energies favour large dipoles more than r²SCAN's do, so it probably exaggerates differences between layers. The slab's free faces can set its gap. The melt's height is fixed by an assumed volume for each oxide, which the added thickness mostly repeats.", "note": "This is one small glass. Its step scatters from glass to glass by 0.6 to 1.2 V, depending on the layer, so only the mean of many is a prediction. A state's shares are as the DFT code divides it among the atoms, and another division would give other shares.", "zero_of_the_shifts": "The blank only adds HfO₂ to HfO₂, which should shift nothing, yet its vacuum step lies 0.26 ± 0.05 V from that of the stack with no layer, for an unknown cause. So the zero of these shifts is unsure by about that much, and those from the blank were mostly more negative than the measured ones.", "threshold_shift_of_all_cells_V": {"mean": -0.454, "standard_error": 0.074, "cells": 126, "mean_from_the_stack_with_no_layer": -0.197}, "r2SCAN": {"vacuum_step_hafnia_less_silica_eV": -1.542, "slab_gap_eV": 1.99, "highest_filled_state_shares": {"O": 0.94, "Si": 0.04, "Hf": 0.0, "V": 0.01, "Ca": 0.02}, "lowest_empty_state_shares": {"O": 0.28, "Si": 0.0, "Hf": 0.02, "V": 0.7, "Ca": 0.0}, "threshold_shift_V": -0.043, "largest_force_left_eV_per_angstrom": 0.088, "dopants": {"Ca": {"effective_coordination_number": 5.01, "oxygen_bond_angstrom": 2.37, "share_of_its_oxygens_on_Si": 0.26, "share_of_its_oxygens_on_Hf": 0.53}, "V": {"effective_coordination_number": 3.65, "oxygen_bond_angstrom": 1.713, "share_of_its_oxygens_on_Si": 0.12, "share_of_its_oxygens_on_Hf": 0.56}}, "Si_O_Si_bridges": 46, "oxygens_on_one_Si": 4, "O_O_bonds": 0}, "structure_from_the_learned_potentials": {"cell_angstrom": [10.5, 10.5, 29.0], "elements": "O O Si O O O O Si O O O Si O O O Si O Si Si O O O O O O O Si O Si Si O O O Si O O Si O Si O Si O O O O Si O O Si O Si O O O O Si O O Si O O Si Si O O Si Si O Si Si O O O Hf O Hf O Hf Hf Hf Hf Hf O O O O O Hf O O O O O O O Hf O Hf O Hf O Hf O O Hf O Hf O Hf O O O Hf O O O O Hf O O O O O Hf O Hf Hf O O O Hf O Hf O O O O Hf O Hf O O O O O V V O O O Ca Ca O O O O O V O Ca O O Ca V O O", "tags": "0111011001111001111101001101100101010000011001100000110001111011000011011112221212222212111212112221222111221211112221221212112112111111222221211111111111111111111111", "positions_angstrom": [[8.967, 6.445, 8.087], [10.122, 10.303, 12.702], [1.556, 3.174, 11.792], [5.11, 6.784, 9.612], [9.405, 0.626, 7.973], [8.141, 8.162, 13.239], [9.303, 4.827, 10.218], [9.169, 3.607, 6.218], [5.308, 5.463, 5.26], [7.854, 2.926, 14.707], [6.889, 9.724, 11.732], [7.376, 8.177, 11.787], [3.731, 7.817, 11.568], [7.286, 8.563, 7.851], [1.901, 3.538, 7.5], [0.819, 0.149, 11.718], [8.689, 0.337, 10.348], [2.034, 4.356, 8.886], [9.77, 10.322, 9.3], [2.92, 9.381, 9.573], [4.008, 9.13, 7.34], [3.61, 4.748, 9.046], [6.119, 5.39, 7.692], [0.86, 5.498, 8.761], [6.423, 1.476, 10.53], [7.914, 1.676, 12.566], [3.455, 10.267, 8.336], [8.108, 4.361, 12.452], [3.259, 9.298, 11.147], [6.698, 5.622, 6.14], [3.082, 10.198, 5.178], [0.631, 0.126, 10.092], [2.336, 0.606, 7.512], [7.52, 0.655, 11.351], [7.866, 4.524, 5.793], [1.492, 1.584, 11.989], [9.377, 0.523, 6.347], [7.292, 7.122, 5.785], [1.704, 3.716, 5.898], [3.676, 7.601, 5.045], [1.979, 0.696, 5.917], [1.925, 9.477, 12.051], [6.15, 7.182, 12.059], [3.804, 6.419, 7.224], [4.608, 0.813, 8.858], [4.404, 3.698, 12.068], [5.711, 3.262, 12.973], [8.884, 2.026, 5.894], [8.414, 7.812, 8.762], [9.402, 3.874, 7.804], [4.685, 5.792, 8.415], [0.396, 0.261, 5.769], [1.689, 3.509, 10.213], [4.271, 0.058, 11.384], [2.661, 4.949, 5.335], [9.754, 5.168, 8.708], [0.123, 4.007, 5.536], [0.152, 3.775, 12.324], [7.353, 3.133, 13.17], [4.571, 5.231, 11.65], [7.951, 7.71, 10.334], [7.172, 8.71, 6.217], [9.542, 4.938, 11.843], [4.258, 2.668, 10.826], [8.358, 9.813, 5.848], [4.127, 9.036, 5.724], [3.829, 6.07, 5.642], [2.122, 2.226, 5.341], [4.874, 6.734, 11.214], [4.855, 1.233, 10.405], [5.762, 9.239, 5.551], [9.725, 8.767, 8.873], [9.255, 10.257, 18.377], [5.268, 4.779, 16.536], [0.982, 7.796, 15.829], [3.806, 9.426, 22.421], [0.305, 5.545, 23.901], [2.053, 1.59, 23.524], [2.114, 0.297, 19.81], [7.302, 4.182, 22.431], [5.527, 10.195, 19.654], [2.055, 6.842, 23.529], [9.044, 5.592, 21.949], [7.306, 7.99, 23.955], [9.042, 0.342, 21.938], [0.304, 7.988, 23.951], [5.501, 8.139, 19.386], [0.304, 4.179, 22.426], [7.563, 9.584, 20.304], [9.854, 2.767, 16.379], [6.768, 1.486, 19.76], [5.557, 8.312, 22.14], [6.557, 10.344, 14.596], [2.053, 5.591, 21.945], [9.555, 5.225, 15.059], [10.363, 9.212, 16.874], [7.302, 2.737, 23.953], [7.304, 9.428, 22.421], [9.051, 3.066, 22.137], [9.233, 8.346, 19.634], [9.053, 8.312, 22.137], [0.303, 9.427, 22.422], [7.299, 0.295, 23.895], [0.344, 4.265, 20.265], [1.989, 6.32, 16.679], [0.355, 9.524, 20.34], [9.05, 1.591, 23.523], [5.552, 3.065, 22.139], [0.259, 3.153, 18.16], [5.556, 5.594, 21.947], [1.733, 10.166, 17.762], [1.672, 4.708, 15.346], [8.962, 5.043, 19.723], [5.43, 10.28, 17.743], [3.806, 0.292, 23.894], [2.056, 3.062, 22.134], [0.304, 2.735, 23.946], [8.785, 1.014, 19.839], [5.551, 0.342, 21.935], [3.805, 7.987, 23.951], [9.568, 7.743, 17.821], [2.054, 8.312, 22.137], [7.842, 6.79, 19.815], [5.556, 6.841, 23.534], [7.114, 4.972, 16.018], [5.898, 6.345, 19.975], [5.552, 1.588, 23.524], [8.97, 2.879, 19.198], [3.961, 4.461, 20.286], [0.296, 0.295, 23.894], [5.284, 2.957, 19.616], [7.034, 4.366, 20.285], [1.77, 5.821, 19.81], [6.613, 7.95, 15.756], [2.516, 7.106, 18.467], [3.916, 1.475, 19.659], [7.301, 5.545, 23.911], [9.053, 6.842, 23.533], [3.801, 2.734, 23.953], [3.804, 4.179, 22.428], [2.051, 0.34, 21.941], [1.548, 4.781, 18.057], [3.804, 5.544, 23.903], [3.872, 6.245, 16.096], [9.307, 4.853, 17.743], [7.446, 8.966, 14.77], [2.088, 0.615, 16.28], [0.008, 6.717, 19.993], [3.652, 9.548, 20.353], [5.416, 3.102, 17.672], [0.003, 8.074, 13.522], [4.853, 8.102, 17.25], [0.788, 10.479, 15.406], [8.97, 9.507, 15.461], [4.17, 3.348, 15.384], [2.072, 2.334, 17.015], [1.777, 2.037, 14.537], [2.449, 3.24, 15.432], [2.872, 3.672, 12.67], [9.729, 1.414, 14.32], [5.439, 5.768, 18.206], [3.539, 0.167, 15.703], [5.555, 1.272, 16.115], [8.753, 4.277, 16.027], [10.024, 6.366, 12.283], [0.652, 1.618, 19.429]]}, "structure_after_r2SCAN": {"cell_angstrom": [10.5, 10.5, 29.0], "elements": "O O Si O O O O Si O O O Si O O O Si O Si Si O O O O O O O Si O Si Si O O O Si O O Si O Si O Si O O O O Si O O Si O Si O O O O Si O O Si O O Si Si O O Si Si O Si Si O O O Hf O Hf O Hf Hf Hf Hf Hf O O O O O Hf O O O O O O O Hf O Hf O Hf O Hf O O Hf O Hf O Hf O O O Hf O O O O Hf O O O O O Hf O Hf Hf O O O Hf O Hf O O O O Hf O Hf O O O O O V V O O O Ca Ca O O O O O V O Ca O O Ca V O O", "tags": "0111011001111001111101001101100101010000011001100000110001111011000011011112221212222212111212112221222111221211112221221212112112111111222221211111111111111111111111", "positions_angstrom": [[8.967, 6.445, 8.087], [10.098, 10.303, 12.693], [1.534, 3.15, 11.778], [5.103, 6.775, 9.619], [9.405, 0.626, 7.973], [8.113, 8.148, 13.226], [9.293, 4.816, 10.212], [9.169, 3.607, 6.218], [5.308, 5.463, 5.26], [7.792, 2.904, 14.693], [6.848, 9.699, 11.719], [7.358, 8.157, 11.774], [3.73, 7.829, 11.566], [7.286, 8.563, 7.851], [1.901, 3.538, 7.5], [0.803, 0.144, 11.719], [8.648, 0.305, 10.333], [2.03, 4.353, 8.885], [9.756, 10.32, 9.299], [2.906, 9.387, 9.571], [4.008, 9.13, 7.34], [3.605, 4.752, 9.044], [6.119, 5.39, 7.692], [0.86, 5.498, 8.761], [6.394, 1.465, 10.546], [7.878, 1.647, 12.564], [3.455, 10.267, 8.336], [8.081, 4.323, 12.43], [3.24, 9.302, 11.146], [6.698, 5.622, 6.14], [3.082, 10.198, 5.178], [0.606, 0.137, 10.097], [2.336, 0.606, 7.512], [7.491, 0.629, 11.344], [7.866, 4.524, 5.793], [1.509, 1.563, 11.978], [9.377, 0.523, 6.347], [7.292, 7.122, 5.785], [1.704, 3.716, 5.898], [3.676, 7.601, 5.045], [1.979, 0.696, 5.917], [1.902, 9.464, 12.04], [6.14, 7.155, 12.055], [3.804, 6.419, 7.224], [4.608, 0.813, 8.858], [4.363, 3.696, 12.068], [5.673, 3.254, 12.966], [8.884, 2.026, 5.894], [8.414, 7.812, 8.762], [9.402, 3.874, 7.804], [4.685, 5.792, 8.415], [0.396, 0.261, 5.769], [1.68, 3.501, 10.206], [4.24, 0.071, 11.389], [2.661, 4.949, 5.335], [9.754, 5.168, 8.708], [0.123, 4.007, 5.536], [0.117, 3.726, 12.305], [7.312, 3.109, 13.153], [4.518, 5.238, 11.674], [7.946, 7.7, 10.329], [7.172, 8.71, 6.217], [9.52, 4.901, 11.838], [4.236, 2.679, 10.814], [8.358, 9.813, 5.848], [4.127, 9.036, 5.724], [3.829, 6.07, 5.642], [2.122, 2.226, 5.341], [4.854, 6.727, 11.217], [4.827, 1.24, 10.404], [5.762, 9.239, 5.551], [9.725, 8.763, 8.88], [9.107, 10.202, 18.331], [5.154, 4.729, 16.514], [0.879, 7.743, 15.805], [3.636, 9.389, 22.4], [0.134, 5.507, 23.879], [1.883, 1.552, 23.503], [1.961, 0.236, 19.787], [7.132, 4.145, 22.41], [5.375, 10.142, 19.637], [1.884, 6.804, 23.508], [8.874, 5.555, 21.928], [7.136, 7.952, 23.934], [8.872, 0.304, 21.916], [0.134, 7.95, 23.93], [5.349, 8.087, 19.389], [0.134, 4.141, 22.405], [7.409, 9.539, 20.28], [9.752, 2.729, 16.374], [6.616, 1.437, 19.739], [5.387, 8.274, 22.119], [6.511, 10.331, 14.594], [1.883, 5.554, 21.924], [9.454, 5.183, 15.046], [10.269, 9.152, 16.874], [7.131, 2.7, 23.932], [7.133, 9.39, 22.4], [8.88, 3.028, 22.116], [9.073, 8.273, 19.605], [8.883, 8.274, 22.116], [0.133, 9.39, 22.401], [7.128, 0.258, 23.874], [0.183, 4.202, 20.229], [1.864, 6.252, 16.647], [0.176, 9.48, 20.32], [8.88, 1.554, 23.502], [5.382, 3.028, 22.118], [0.121, 3.094, 18.168], [5.385, 5.556, 21.926], [1.612, 10.134, 17.746], [1.547, 4.645, 15.315], [8.795, 4.974, 19.692], [5.292, 10.223, 17.729], [3.635, 0.255, 23.873], [1.885, 3.025, 22.113], [0.134, 2.698, 23.925], [8.656, 0.947, 19.807], [5.381, 0.305, 21.914], [3.634, 7.949, 23.93], [9.466, 7.679, 17.801], [1.884, 8.275, 22.116], [7.677, 6.725, 19.758], [5.385, 6.804, 23.512], [7.006, 4.912, 16.02], [5.727, 6.285, 19.949], [5.382, 1.55, 23.503], [8.798, 2.815, 19.148], [3.824, 4.441, 20.253], [0.126, 0.257, 23.872], [5.141, 2.893, 19.6], [6.866, 4.315, 20.267], [1.617, 5.763, 19.775], [6.494, 7.909, 15.699], [2.366, 7.045, 18.44], [3.758, 1.426, 19.645], [7.131, 5.508, 23.89], [8.883, 6.805, 23.512], [3.631, 2.697, 23.932], [3.634, 4.141, 22.406], [1.881, 0.302, 21.92], [1.424, 4.715, 18.032], [3.634, 5.507, 23.882], [3.742, 6.184, 16.07], [9.199, 4.812, 17.726], [7.362, 8.928, 14.75], [1.975, 0.58, 16.245], [-0.154, 6.653, 19.977], [3.487, 9.494, 20.331], [5.288, 3.059, 17.661], [-0.049, 8.05, 13.532], [4.738, 8.034, 17.232], [0.665, 10.432, 15.393], [8.878, 9.424, 15.464], [4.051, 3.298, 15.382], [1.975, 2.274, 17.024], [1.686, 1.964, 14.54], [2.332, 3.183, 15.441], [2.835, 3.653, 12.672], [9.65, 1.379, 14.318], [5.31, 5.75, 18.158], [3.426, 0.104, 15.688], [5.44, 1.213, 16.113], [8.649, 4.233, 16.01], [10.002, 6.323, 12.298], [0.473, 1.55, 19.438]]}, "run_times": ["melt and quench of 2 cells with the learned potential PET-MAD, 64 runs (166 atoms): 2,355 to 5,177 s each on 4 vCPUs (AMD EPYC, Intel Xeon).", "r²SCAN relaxation, 128 runs (166 atoms): 123 to 894 s each on 16 vCPUs (AMD EPYC, Intel Xeon).", "HSE06 single point, 4 runs (166 atoms): 862 to 1,132 s each on 16 vCPUs (Intel Xeon)."]}